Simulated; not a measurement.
{"formula": "Ba3Sc4O9", "space_group": "R-3m", "property": "point defect", "of": {"defect": "interstitial Ba"}, "method": {"name": "r²SCAN supercell at one k-point, searched from several starting structures in PBEsol, corrected for its size, and set against HSE06's band edges", "program": "VASP 6.6.1, with our DFT code for the band edges and the permittivity, and pydefect 0.10.1 for the correction", "known_error": "This sort of defect wasn't checked systematically, but donors' levels deeper than 0.1 eV were 0.4 eV from measured ones on average, and anion vacancies' 0.6 eV; formation energies were 0.5 eV off for Schottky and Frenkel pairs, nearly all in halides, and a like calculation of neutral oxygen vacancies was 0.8 eV off."}, "notes": ["Charges from +2 to 0 were calculated, in a supercell of 64 atoms whose images lie 10.4 Å apart. There, at one mean-value k-point, away from Γ, VASP relaxed eight defect structures with PBEsol, and then, with r²SCAN, the best at each charge that the defect held. A relaxation stops, often at its first step in the second functional, once it is predicted to gain under 4 meV more in the first or 8 meV in the second, and that gain is counted. One that runs out of steps may have up to 50 meV left. The size correction (after Kumagai and Oba) uses a static permittivity of 24 to 31 by axis.", "Only its likeliest places were calculated, so a lower one may have been missed. Only the nearest neighbours are listed, so longer bonds may be left out.", "The remaining notes are on the crystal's structure and ground state.", "The gap in r²SCAN is typically 20 to 30% too narrow, by our tests."], "caution": "Some of these results are doubtful; see the notes after them.", "values": {"stable_charges": null, "transition_levels": null}, "structure": {"cell": {"a": 5.789, "c": 23.816}, "sites": [["Ba", "3a", 0, 0, 0], ["Ba", "6c", 0, 0, 0.4211], ["Sc", "6c", 0, 0, 0.1577], ["Sc", "6c", 0, 0, 0.2821], ["O", "9e", 0.5, 0, 0], ["O", "18h", 0.1614, 0.8386, 0.7769]], "relaxed_in": "r²SCAN", "starting_structure": "a calculated one, made by putting other elements into a structure from the Materials Project or the Crystallography Open Database and relaxing it with the learned potential PET-OMat"}, "ground_state": {"method": "r²SCAN", "program": "our DFT code", "energy_above_hull_meV_per_atom": 0, "magnetic_order": "none"}, "notes_on_the_results": {"notes": ["The band edges are HSE06's, by our DFT code, 5.0 eV apart. Aligned by the mean electrostatic potential, HSE06's valence-band top lies 0.68 eV below r²SCAN's, and its conduction-band bottom 0.35 eV above r²SCAN's, whose gap is 3.92 eV with the supercell's settings. Unless it is said below, a deep level stays put while those edges move, so its depth changes by that edge's shift.", "The defect's levels aren't settled, since at a charge of +1 the whole cell rearranged. Started from the same rearrangement, the perfect supercell gains nothing that matters in PBEsol, so the rearrangement is the defect's own, and reaches too far for this cell.", "The study goes on without counting those runs of the defect, so none of the numbers below is settled. As the Fermi level rises through the gap, the defect's charge goes from +2 to 0. (+2/0) lies 4.32 eV above the valence-band top and 0.63 eV below the conduction-band bottom. It takes more than one electron at once (negative U), and there the charge +1 lies 0.30 eV higher.", "At a charge of +2, it has 6 O at 2.37 to 2.84 Å and 1 Ba at 2.85 Å, and one Ba atom has moved 1.3 Å away from it. At a charge of 0, it has 6 O at 2.58 to 3.03 Å, 3 Sc at 2.66 to 3.03 Å and 2 Ba at 2.80 to 2.85 Å, and 2 Ba atoms have moved 0.7 Å away from it.", "Formation energy, not settled: 4.24 eV with the Fermi level in mid-gap (−0.71 eV at the valence-band top and 7.93 eV at the conduction-band bottom), under the conditions of growth that favour the defect most, with a chemical potential, counted from the element at 0 K, of 0.00 eV for Ba, in equilibrium with elemental Ba. Under the conditions that favour it least, it costs 4.81 eV more. Where the energy is below zero, the defect would form until it had moved the Fermi level.", "At a charge of 0 the defect can capture a hole from the valence-band top, which frees 4.02 eV. Its luminescence isn't settled, since its level (+1/0) turns on whether one of its orbitals moves with a band edge, which is in doubt, so these numbers are only for information. The atoms then rearrange, by 59.0 amu^½ Å in mass-weighted distance, and give 1.10 eV to phonons, so the emission peaks at 2.92 eV. Of that relaxation, 0.34 eV is the correction for the cell's size, mostly for the ions' polarisation beyond it. The motion and its forces are only those within the cell. An atom moves by 1.5 Å or more, so that distance is too long if a like site lies nearer. By the forces that set off that motion, the phonons' mean energy is 27 meV, and so the Huang–Rhys factor is 41. That makes the band 0.41 eV wide at half its height in the cold, and 0.59 eV at 300 K. The two states' parabolas cross 1.9 eV up, which is the classical barrier to capture without light. Any error in HSE06's gap passes into these energies. This capture is at the level (+1/0), 4.02 eV above the valence-band top and 0.93 eV below the conduction-band bottom. That isn't among the levels above, since the state at a charge of +1 misses being stable by 0.30 eV where it comes nearest. In that state, with one unpaired electron and 69% of the atoms' spin on two Sc and two Ba, it has 3 O at 2.41 Å, 1 Ba at 2.79 Å and 1 Sc at 2.81 Å, and one Ba atom has moved 1.4 Å away from it.", "At a charge of +1 at least one starting structure didn't settle, or rearranged the whole cell, and is left out. No run was made at a negative charge, since the search stops where PBEsol shows no level of the defect's own for more electrons, so such a state isn't ruled out. Not every starting structure settled in the search for a distortion that traps an electron at a charge of +2, so a lower state at a charge of +1 may have been missed.", "These further numbers aren't settled. Another state at a charge of +1 isn't counted, since the whole cell rearranged. If it is counted, then by r²SCAN's own states, at +2, +1 and 0, (+2/+1) lies 1.02 eV below the conduction-band bottom, and (+1/0) lies 0.25 eV below the conduction-band bottom."]}, "run_times": {"this_property": ["Our DFT code, r²SCAN single point (16 atoms, 49 k-points): 5 s on 4 vCPUs (AMD EPYC).", "Our DFT code, HSE06 single point with band energies (16 atoms, 25 k-points, bands at 4 k-points): 52 s on 16 vCPUs (AMD EPYC).", "Our DFT code, r²SCAN single point with band energies (16 atoms, 108 k-points, bands at 4 k-points): 9 s on 4 vCPUs (AMD EPYC).", "Our DFT code, r²SCAN DFPT Γ-point phonons, permittivity and Born charges with their ground state (16 atoms, 49 k-points, further k-points of its own for the field's response): 27 s on 16 vCPUs (AMD EPYC).", "pydefect, finite-size charge corrections, 15 runs: 2 to 4 s each on 4 vCPUs (AMD EPYC), summing to 41 s.", "Its runs, timed or not, include those on the perfect crystal, and any on an element, but not those behind its hull of competing phases."]}}